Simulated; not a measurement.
{"formula": "Ca2CuAs2", "space_group": "C2/m", "property": "Bader charges", "method": {"name": "r²SCAN, with Bader's analysis of the density", "program": "our DFT code", "known_error": "In our tests on over 100 crystals, our DFT code's and VASP's mean charges of an element differed by 0.01 e in the median, and by about 0.3 e at most, in perchlorates, where our DFT code's match a calculation with all the electrons."}, "notes": ["Sites are numbered by element in the order of the structure's list, and are given only where an element's atoms differ by 0.05 e or more.", "A Bader charge is not an oxidation state: in a salt it's usually smaller, and in an alloy it also counts how the atoms share the space.", "Our own script averages the atoms' charges, and gives any maximum of the density on a bond between two like atoms of a non-metal or metalloid to those atoms.", "Electrons between the atoms, as in an electride, count as an atom's unless the density has a maximum there."], "structure": {"cell": {"a": 10.995, "b": 4.134, "c": 10.449, "beta": 111.52}, "sites": [["Ca", "4i", 0.0875, 0, 0.4072], ["Ca", "4i", 0.3065, 0, 0.8518], ["Cu", "4i", 0.4206, 0, 0.1803], ["As", "4i", 0.0506, 0, 0.9107], ["As", "4i", 0.3378, 0, 0.3593]], "relaxed_in": "r²SCAN", "starting_structure": "a calculated one from the Alexandria database"}, "values": {"mean_charges_e": {"Ca": 1.42, "Cu": -0.17, "As": -1.34}, "charges_of_unlike_sites_e": {"As1": -0.98, "As2": -1.69}, "mean_basin_volumes_Å3": {"Ca": 14.4, "Cu": 18.0, "As": 31.8}}, "ground_state": {"method": "r²SCAN", "program": "our DFT code", "energy_above_hull_meV_per_atom": 87, "magnetic_order": "none"}, "run_times": {"this_property": ["Our DFT code, r²SCAN single point with Bader charges (10 atoms, 384 k-points): 25 s on 16 vCPUs (Intel Xeon)."]}}